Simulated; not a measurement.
{"formula": "BaCa3Se4", "space_group": "P4/mmm", "property": "relaxed structure and formation energy", "method": {"name": "r²SCAN+rVV10", "program": "dft"}, "notes": ["A learned potential took the relaxation's first steps, and DFT finished it. No distortion of lower symmetry was looked for, except any that an order of spins or orbitals brings, so the crystal may be unstable against one.", "The hull is built from a list of measured and predicted phases of these elements, in the same method. Most of those were relaxed by a learned potential and then loosely by DFT, which in a few left the potential's cell as it was.", "A label such as Ca1 counts that element's sites, in the structure's order.", "The formation energy is relative to bcc Ba, fcc Ca and trigonal Se.", "Our list of phases has no other structure of this formula, so none was compared.", "The gap in r²SCAN+rVV10 is typically 20 to 30% too narrow, by our tests."], "structure": {"cell": {"a": 4.35, "c": 12.171}, "sites": [["Ba", "1a", 0, 0, 0], ["Ca", "1b", 0, 0, 0.5], ["Ca", "2h", 0.5, 0.5, 0.2586], ["Se", "1c", 0.5, 0.5, 0], ["Se", "1d", 0.5, 0.5, 0.5], ["Se", "2g", 0, 0, 0.2624]], "relaxed_in": "r²SCAN+rVV10", "before_relaxation": {"source": "a calculated one from the Open Quantum Materials Database", "space_group": "P4/mmm", "cell": {"a": 4.384, "c": 12.24}, "sites": [["Ba", "1a", 0, 0, 0], ["Ca", "1b", 0, 0, 0.5], ["Ca", "2h", 0.5, 0.5, 0.2591], ["Se", "1c", 0.5, 0.5, 0], ["Se", "1d", 0.5, 0.5, 0.5], ["Se", "2g", 0, 0, 0.2629]]}}, "values": {"formation_energy_eV_per_atom": -2.273, "energy_above_hull_meV_per_atom": 78, "cohesive_energy_eV_per_atom": 4.73, "band_gap_eV": 2.31, "gap_is_direct": true, "least_direct_gap_eV": 2.31, "density_g_per_cm3": 4.13, "volume_Å3_per_atom": 28.79, "magnetic_order": "none", "dimensions_of_bonding": 3, "is_polar": false, "nearest_neighbours_Å": {"Ca–Se": 2.89, "Ba–Se": 3.08}, "neighbours": {"Ba": "6 Se (4 at 3.08 and 2 at 3.19 Å) [BaSe₆ octahedron]", "Ca1": "6 Se (2 at 2.89 and 4 at 3.08 Å) [CaSe₆ octahedron]", "Ca2": "6 Se (1 at 2.94, 4 at 3.08 and 1 at 3.15 Å) [CaSe₆ octahedron]", "Se1": "4 Ba at 3.08 Å and 2 Ca at 3.15 Å", "Se2": "6 Ca (2 at 2.94 and 4 at 3.08 Å)", "Se3": "5 Ca (1 at 2.89 and 4 at 3.08 Å) and 1 Ba at 3.19 Å"}, "lowest_mixture_of_other_formulas": [{"formula": "CaSe", "space_group": "Fm-3m", "share_of_atoms": 0.75, "formation_energy_eV_per_atom": -2.337, "structure_is_from": "the Materials Project"}, {"formula": "BaSe", "space_group": "Fm-3m", "share_of_atoms": 0.25, "formation_energy_eV_per_atom": -2.395, "structure_is_from": "the Materials Project"}], "energy_above_that_mixture_meV_per_atom": 78}, "notes_on_the_results": {"notes": ["Through its 6 Se, Ba shares edges with 4 Ba and 8 Ca, and corners with 4 Ba (Ba–Se–Ba 180°) and 2 Ca. Through its 6 Se, Ca1 shares edges with 12 Ca, and corners with 2 Ba and 4 Ca (Ca–Se–Ca 180°). Through its 6 Se, Ca2 shares edges with 4 Ba and 8 Ca, and corners with 6 Ca (Ca–Se–Ca 178 to 180°).", "No moments survive from a start with parallel spins.", "The band gap is direct, at Γ."], "on_the_method": {"known_error": "On compounds with a large volume per atom in our tests, it missed measured formation enthalpies by 0.06 eV per atom and volumes by 1.7% on average. Its competing phases and elements may have used any of our builds. Put on one zero, their energies agreed within 0.13 meV per atom in nine of ten, but about one magnetic run in fifty ended in another state."}}, "run_times": {"relaxation_and_ground_state": ["The learned potential PET-MAD, first guess at the structure, which DFT may not use (8 atoms): 11 s on 4 vCPUs (Intel Xeon).", "r²SCAN+rVV10 single point, 2 runs (8 atoms): 11 s (36 k-points, spin-polarised) and 12 s (243 k-points) on 4 vCPUs (Intel Xeon).", "r²SCAN+rVV10 relaxation (8 atoms, 36 k-points, 4 steps): 9 s on 4 vCPUs (Intel Xeon).", "r²SCAN+rVV10 single point with band energies, 4 runs (8 atoms, 36 k-points): from 6 s (bands at 10 k-points) to 9 s (bands at 40 k-points) on 4 vCPUs, summing to 28 s.", "Together these used 4.7 vCPU-minutes."]}}